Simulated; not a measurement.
{"formula": "Y6Rh2Te3S", "space_group": "C2/m", "property": "band gap", "method": {"name": "HSE06, without phonons or spin–orbit coupling", "program": "dft", "known_error": "In our tests HSE06 closed several narrow gaps, of up to 0.3 eV, and an optical one of 0.75 eV. A zero can also be false where the real crystal has a lower symmetry."}, "notes": ["The calculation keeps the crystal's symmetry, so it could miss a gap that needs orbitals or charges to order, or atoms to pair."], "structure": {"cell": {"a": 7.124, "b": 12.346, "c": 7.496, "beta": 108.69}, "sites": [["Y", "4i", 0.2271, 0, 0.2092], ["Y", "8j", 0.2399, 0.3286, 0.2101], ["Rh", "4g", 0, 0.1674, 0], ["Te", "2c", 0, 0, 0.5], ["Te", "4h", 0, 0.3367, 0.5], ["S", "2b", 0, 0.5, 0]], "relaxed_in": "r²SCAN+rVV10", "starting_structure": "a calculated one from the Alexandria database"}, "values": {"band_gap_eV": 0.0, "band_gap_with_spin_orbit_eV": null}, "ground_state": {"method": "r²SCAN+rVV10", "program": "dft", "energy_above_hull_meV_per_atom": 49, "band_gap_eV": 0.0, "band_gap_with_spin_orbit_eV": 0.0, "magnetic_order": "none"}, "notes_on_the_results": {"notes": ["HSE06 with spin–orbit coupling wasn't run, since so plain a metal would have no gap with it either."]}, "run_times": {"this_property": ["HSE06 single point with band energies (12 atoms, 4×4×4 k-mesh, bands at 8 k-points): 26 s on 16 vCPUs (AMD EPYC).", "HSE06 single point (12 atoms, 4×4×4 k-mesh): 19 s on 16 vCPUs (AMD EPYC).", "Together these used 12 vCPU-minutes."]}}